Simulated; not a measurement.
{"formula": "LaFe2Ge2", "space_group": "I4/mmm", "property": "phonon-limited electrical resistivity", "method": {"name": "An attempt at harmonic phonons and their coupling to each spin's electrons by linear response in PBEsol, without spin–orbit coupling", "program": "dft", "known_error": "It leaves out magnons and disorder of the spins, and in our tests it gave 0.24 to 0.79 times the measured resistivities of seven magnets that are ordered at 300 K, and Fe's current a polarisation of 21%, against 77% measured in a film (arXiv:2412.20531)."}, "notes": ["It's in PBEsol since we don't run r²SCAN's linear response on magnets.", "The remaining notes are on the crystal's structure and ground state.", "r²SCAN puts the magnetic metals Cr, Fe and Co too low in energy beside many of their compounds, so one that has been made can seem unstable, most of all where that element is among its competing phases.", "r²SCAN can give a metal moments that are too large, or that the real one lacks, and can choose the wrong order."], "structure": {"cell": {"a": 4.085, "c": 10.976}, "sites": [["La", "2a", 0, 0, 0], ["Fe", "4d", 0, 0.5, 0.25], ["Ge", "4e", 0, 0, 0.3787]], "relaxed_in": "r²SCAN", "starting_structure": "a calculated one from the Materials Project"}, "values": {"resistivity_300K_microohm_cm": null}, "ground_state": {"method": "r²SCAN", "program": "dft", "energy_above_hull_meV_per_atom": 43, "magnetic_order": "ferromagnetic"}, "notes_on_the_results": {"notes": ["No value is given. PBEsol loses its moments, so the response would be of another state than the ground state's. Either state may be the real one."]}, "run_times": {"this_property": ["PBEsol single point, 3 runs (5 atoms): from 5 s (128 k-points, spin-polarised) to 12 s (1,125 k-points, spin-polarised) on 4 vCPUs (AMD EPYC), summing to 26 s.", "PBEsol relaxation, 2 runs (5 atoms): 9 s (512 k-points, 2 steps) and 23 s (400 k-points, spin-polarised, 9 steps) on 4 vCPUs (AMD EPYC).", "Together these used 3.9 vCPU-minutes."]}}